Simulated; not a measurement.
{"formula": "K3BiTe3", "space_group": "P2_13", "property": "lattice thermal conductivity", "of": {"temperature_K": 600}, "method": {"name": "the phonons' Boltzmann equation with three-phonon, four-phonon and isotope scattering, and wave-like tunnelling between branches, on forces from r²SCAN+rVV10", "program": "The DFT code, phono3py 4.13 and FourPhonon 1.3, with our own scripts for the force constants", "known_error": "In our tests near 300 K, some in PBEsol, crystals that were too anharmonic for this method or had imaginary modes came out at 0.3 to 4 times the measured value."}, "notes": ["Wavevectors q are in the reciprocal axes of the conventional cell.", "The vibrations are calculated without spin–orbit coupling, which can shift them with such heavy atoms.", "The remaining notes are on the crystal's structure and ground state.", "Without spin–orbit coupling, the gap in r²SCAN+rVV10 of a compound of Pb, Bi or Po can be far wider than the real one, as it is in PbTe and Bi₂Te₃.", "With spin–orbit coupling a gap in r²SCAN+rVV10 is usually too narrow, so it needn't be nearer the real one than the gap without."], "caution": "Some of these results are doubtful; see the notes after them.", "values": {"conductivity_W_per_m_K": null}, "structure": {"cell": {"a": 10.274}, "sites": [["K", "4a", 0.0737, 0.0737, 0.0737], ["K", "4a", 0.319, 0.319, 0.319], ["K", "4a", 0.8287, 0.8287, 0.8287], ["Bi", "4a", 0.5385, 0.5385, 0.5385], ["Te", "12b", 0.0014, 0.729, 0.1196]], "relaxed_in": "r²SCAN+rVV10", "starting_structure": "a measured one from the Crystallography Open Database"}, "ground_state": {"method": "r²SCAN+rVV10", "program": "dft", "energy_above_hull_meV_per_atom": 0, "magnetic_order": "none"}, "notes_on_the_results": {"notes": ["The conductivity isn't settled, since in displacements as large as thermal motion's at 600 K the cubic forces are 37.7% of the harmonic ones, and we trust force constants of the lattice at rest only up to 30%. The fitted force constants give no imaginary phonon.", "Its phonons' widths are on average 11.9% of their frequencies, where we trust this perturbation theory only up to 8%. Without four-phonon scattering, whose calculated rates are unsure once they are so high, the mean width would be 6.3%. The solution itself came to 0.22 W/(m K), as a mean over directions. That and the figures below may be far off, and count as no values. In our tests, crystals that were too anharmonic mostly came out at 0.4 to 0.9 times their measured conductivities, but CuI at 4 times. The force constants were fitted to the forces in 50 randomly displaced supercells, with Born charges found by perturbation theory with r²SCAN.", "The heat capacity is 1.06 MJ/(m³ K). In displacements as large as classical thermal motion's, the cubic forces are 38% of the harmonic ones. The strongest bonds set that figure, which says little of a loosely held atom. Over all the modes, most of which carry little heat, the phonons' widths are on average 11.9% of their frequencies, and would be 6.3% without four-phonon scattering. Four-phonon collisions make 15% of the scattering of those that carry the heat.", "Half of the heat is carried by phonons below 17 cm⁻¹, and nine tenths below 38, in a spectrum that reaches 154 and whose widest gap runs from 75 to 90. Half is carried by free paths of over 7.5 nm, in modes that hold 0.71% of the heat capacity. Half is carried by phonons that are faster than 1.1 km/s, and half by those that live longer than 5.5 ps. These medians follow whichever modes still carry the heat, so more scattering can raise them.", "By frequency, in steps of 10 cm⁻¹ from zero, the shares of the heat are 14, 52, 21, 3, 4 and 2%, with 4% above 60. By branch, counted from the lowest at each wavevector, the first 6 carry 30, 24, 24, 4, 2 and 1%, and the other 78 together 14%.", "These are the 8 modes with the largest shares of the heat on this mesh of 125 wavevectors, each with its number of equivalent wavevectors, its frequency, speed and lifetime, and their joint share: branch 3 at q = (1/5, 0, 0), ×6, 15 cm⁻¹, 2.1 km/s, 7.4 ps, 9.8%; branch 3 at q = (1/5, 1/5, 0), ×12, 20 cm⁻¹, 1.8 km/s, 4.8 ps, 8.0%; branch 1 at q = (1/5, 1/5, 0), ×12, 11 cm⁻¹, 1.1 km/s, 12 ps, 7.7%; branch 1 at q = (1/5, 0, 0), ×6, 8 cm⁻¹, 1.2 km/s, 17 ps, 7.3%; branch 2 at q = (1/5, 0, 0), ×6, 8 cm⁻¹, 1.2 km/s, 14 ps, 6.3%; branch 2 at q = (1/5, 1/5, 0), ×12, 13 cm⁻¹, 1.3 km/s, 5.9 ps, 5.3%; branch 2 at q = (2/5, 1/5, 1/5), ×24, 21 cm⁻¹, 1.1 km/s, 3.6 ps, 3.2%; branch 3 at q = (1/5, 1/5, 1/5), ×8, 23 cm⁻¹, 1.5 km/s, 4.9 ps, 3.2%. The modes nearest Γ also stand for the longer waves that the mesh misses, so their shares, and those of the lowest frequencies, depend on the mesh. The four-phonon rates are sampled at random, so the lifetime and share of a mode that is scattered mostly that way can be far off.", "It would be 10% higher without four-phonon scattering, the same with one isotope of each element, and the same by relaxation times. Tunnelling between modes gives 47% of it, or 0.10 W/(m K), which is left out of the shares of the heat above. Our own correction for the longest sound waves, which phono3py's mesh samples poorly, gives 10% of the conductivity. In grains of 100 nm, whose walls scatter every phonon, it is 0.20 W/(m K), or 91% as much. That includes 0.10 W/(m K) of tunnelling, which was calculated again with the walls' scattering added to the modes' widths. Of the heat in those grains, tunnelling aside, half is carried below 19 cm⁻¹ and nine tenths below 42, and the lowest three branches carry 77%. Tunnelling isn't calculated again for the mean values without four-phonon scattering and with one isotope of each element, but is held at 0.10 W/(m K).", "By the fitted force constants, the lowest optical mode at Γ is 25 cm⁻¹, with 50% of its kinetic energy on Bi and 43% on Te; and the lowest mode of the waves that double the cell, at X, is 19 cm⁻¹, moving the atoms mostly across the wavevector, with 51% of its kinetic energy on Te, 36% on Bi and 13% on K. Under 40 cm⁻¹ the fit can be off by tens of cm⁻¹, and can hide a weak instability. A mode can be low because its atoms are heavy, so these shares needn't show which atom is held most loosely.", "At 600 K its phonons are strongly damped. Heat then also shifts their frequencies, which is left out, and can change the value by a third or more.", "A separate calculation of its harmonic spectrum, by frozen waves, found no imaginary mode at its own wavevectors.", "The remaining notes are on the crystal's structure and ground state.", "The ground state's band edges weren't searched for again with spin–orbit coupling, so its gap with that may be too wide."]}, "run_times": {"this_property": ["Drawing of randomly displaced supercells: 2 s on 4 vCPUs (AMD EPYC).", "r²SCAN+rVV10 single point, 54 runs: from 20 s (84 atoms, 4 k-points) to 2.6 min (140 atoms, 4 k-points) on 16 vCPUs, summing to 42 min.", "r²SCAN DFPT permittivity and Born charges with their ground state (28 atoms, 3×3×3 k-mesh, further k-points of its own for the field's response): 47 s on 16 vCPUs (AMD EPYC).", "phono3py and FourPhonon, phonon Boltzmann transport with three-phonon scattering and randomly sampled four-phonon processes, after a fit of force constants to given forces (28 atoms, 125 three-phonon q-points): 2.0 min on 16 vCPUs (AMD EPYC).", "Together these used 12 vCPU-hours."]}}